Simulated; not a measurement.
{"formula": "HIO3", "space_group": "P2_12_12_1", "property": "Seebeck coefficient against doping and temperature", "of": {"carriers": "holes"}, "method": {"name": "Boltzmann equation at a constant relaxation time, on r²SCAN's bands with spin–orbit coupling and without rVV10", "program": "The DFT code and BoltzTraP2 26.3.1", "known_error": "In our only tests with gaps over 1 eV in r²SCAN, on three oxides and TiCoSb, whose gaps reach 2.2 eV, it fell short of all 14 measured coefficients, typically by a third."}, "notes": ["BoltzTraP2 interpolated the bands from 123 k-points that symmetry leaves distinct, and misses further points near the edges by about 2 meV.", "Each mass is that of one parabolic band with as many holes and the same conductivity or Seebeck coefficient.", "The values without an axis are for grains of all orientations side by side.", "While one sign of carrier conducts, the coefficient depends on how the relaxation time changes with energy, and not on its length. The second set of values has scattering in proportion to the density of states, which in doped crystals missed measurements by more, nearly always falling short, and sometimes had the wrong sign.", "Doping only moves the Fermi level in the static crystal's bands, which is crude at 10²¹ per cm³. Phonon drag and polarons are left out, and whether the crystal can be so doped or so heated isn't calculated.", "The remaining notes are on the crystal's structure and ground state.", "The gap in r²SCAN+rVV10 is typically 20 to 30% too narrow, by our tests.", "With spin–orbit coupling a gap in r²SCAN+rVV10 is usually too narrow, so it needn't be nearer the real one than the gap without."], "caution": "Some of these results are doubtful; see the notes after them.", "structure": {"cell": {"a": 5.449, "b": 5.782, "c": 7.587}, "sites": [["H", "4a", 0.2411, 0.1755, 0.3678], ["I", "4a", 0.2102, 0.5916, 0.338], ["O", "4a", 0.0724, 0.9748, 0.2566], ["O", "4a", 0.1, 0.6657, 0.5538], ["O", "4a", 0.16, 0.6968, 0.9203]], "relaxed_in": "r²SCAN+rVV10", "starting_structure": "a measured one, of the deuterated compound, from the Crystallography Open Database"}, "values": {"net_doping_per_cm3": [1e+18, 1e+19, 1e+20, 1e+21], "seebeck_coefficient_microvolt_per_K": {"300 K": [683, 485, 292, 121], "600 K": [770, 572, 374, 183], "900 K": [811, 613, 415, 219]}, "seebeck_coefficient_with_scattering_by_density_of_states_microvolt_per_K": {"300 K": [582, 385, 200, 77], "600 K": [703, 505, 310, 131], "900 K": [759, 561, 363, 172]}, "seebeck_coefficient_by_axis_microvolt_per_K": {"a": {"300 K": [669, 472, 280, 115], "600 K": [758, 560, 363, 172], "900 K": [800, 602, 403, 208]}, "b": {"300 K": [693, 495, 302, 127], "600 K": [778, 580, 382, 190], "900 K": [814, 615, 417, 220]}, "c": {"300 K": [679, 481, 288, 116], "600 K": [765, 567, 370, 179], "900 K": [822, 624, 426, 234]}}, "conductivity_over_relaxation_time_1e18_per_ohm_m_s": {"300 K": [0.0087, 0.087, 0.85, 7.1], "600 K": [0.0064, 0.063, 0.63, 5.7], "900 K": [0.0049, 0.049, 0.48, 4.5]}, "conductivity_over_relaxation_time_by_axis_1e18_per_ohm_m_s": {"a": {"300 K": [0.0088, 0.088, 0.84, 6.5], "600 K": [0.0058, 0.058, 0.57, 5.0], "900 K": [0.0042, 0.042, 0.42, 3.8]}, "b": {"300 K": [0.013, 0.13, 1.3, 12], "600 K": [0.01, 0.1, 1.0, 9.5], "900 K": [0.0082, 0.082, 0.81, 7.6]}, "c": {"300 K": [0.0041, 0.041, 0.4, 3.2], "600 K": [0.0029, 0.029, 0.28, 2.5], "900 K": [0.0022, 0.022, 0.22, 2.0]}}, "fermi_level_below_the_valence_band_top_eV": {"300 K": [-0.13, -0.07, -0.01, 0.07], "600 K": [-0.34, -0.22, -0.1, 0.03], "900 K": [-0.57, -0.39, -0.21, -0.02]}, "conductivity_mass_in_electron_masses": {"300 K": [3.2, 3.2, 3.3, 4.0], "600 K": [4.4, 4.4, 4.5, 5.0], "900 K": [5.8, 5.8, 5.9, 6.3]}, "seebeck_mass_in_electron_masses": {"300 K": [4.3, 4.3, 4.4, 4.6], "600 K": [4.3, 4.3, 4.3, 4.1], "900 K": [3.9, 3.9, 3.9, 3.8]}, "highest_power_factor_over_relaxation_time_1e10_W_per_m_K2_s": {"300 K": 11, "600 K": 19, "900 K": 21}, "doping_at_that_power_factor_per_cm3": {"300 K": 6e+20, "600 K": 1e+21, "900 K": 1e+21}, "seebeck_coefficient_at_that_power_factor_microvolt_per_K": {"300 K": 158, "600 K": 183, "900 K": 219}, "gap_of_these_bands_eV": 3.41}, "ground_state": {"method": "r²SCAN+rVV10", "program": "dft", "energy_above_hull_meV_per_atom": 0, "magnetic_order": "none"}, "notes_on_the_results": {"notes": ["The bands have a gap of 3.41 eV, against a gap of 3.60 eV without spin–orbit coupling.", "Within 0.3 eV of their top, the valence bands have maxima at a point near k = (0.24, 0, 0) (2 valleys, in one spin–orbit branch), at a point near k = (0.22, 0, 0) (2 valleys, in one spin–orbit branch, 0.03 eV lower), at the zone-boundary point k = (0, 0, 0.5) (one valley, in one spin–orbit branch, 0.04 eV lower), at the zone-boundary point k = (0, 0, 0.5) (one valley, 0.07 eV lower) and further off at other points. Here k is in the reciprocal axes of the conventional cell. Valleys with a barrier of under 15 meV between them count as one. Where the coupling parts the spins, a valley that is named for a point may lie beside it.", "The highest power factor is sought among the dopings of 10¹⁷ to 10²¹ per cm³ that give the coefficient the carriers' own sign, and leave the Fermi level within 0.5 eV of the gap. At 600 and 900 K it is still rising at one of those limits.", "The remaining notes are on the crystal's structure and ground state.", "Its volume ends 5% smaller than in the measured structure from which it began. The calculation leaves out thermal and zero-point expansion."]}, "run_times": {"this_property": ["r²SCAN single point, 2 runs (20 atoms): 15 s (36 k-points) and 27 s (160 k-points) on 4 vCPUs (AMD EPYC).", "r²SCAN single point with band energies (20 atoms, 36 k-points, bands at 73 k-points): 13 s on 16 vCPUs (AMD EPYC).", "r²SCAN single point with band energies, 2 runs (20 atoms, 36 k-points): 13 s (bands at 7 k-points) and 18 s (bands at 18 k-points) on 4 vCPUs (AMD EPYC).", "r²SCAN+SOC single point with band energies, 3 runs (20 atoms, 36 k-points): from 13 s (bands at 9 k-points) to 80 s (bands at 103 k-points) on 16 vCPUs (Intel Xeon), summing to 2.0 min.", "BoltzTraP2, band interpolation and Boltzmann transport (20 atoms, 32 bands, 123 irreducible k-points): 7 s on 4 vCPUs (AMD EPYC).", "BoltzTraP2, band interpolation and search for valleys (20 atoms, 32 bands, 123 irreducible k-points): 2 s on 4 vCPUs (AMD EPYC).", "Together these used 41 vCPU-minutes."]}}